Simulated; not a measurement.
{"title": "H₂O₂ breaking the Ge–Si back bond of (*Si)₂(*SiH)GeH, on Si₀.₅Ge₀.₅(100)-(2×1), with one H on each dimer atom, at site 3", "sort": "cleavage of a back bond", "process": "chemical etching, by neutral molecules or atoms in a vacuum, with no ions, light or solvent", "equation": "(*Si)₂(*SiH)GeH + H₂O₂(g) → (*Si)(*SiH)GeH(OH) + *Si(OH)", "notation": "A star marks an atom that is bound to the rest of the solid, a dot a dangling bond, and (g) one molecule or atom in the gas.", "surface": "Si₀.₅Ge₀.₅(100)-(2×1), with one H on each dimer atom.", "molecules": ["H₂O₂, hydrogen peroxide"], "series": [{"series": "A molecule breaks one of a surface atom's bonds (the proton's relay: none; the surface: Si₀.₅Ge₀.₅(100)-(2×1), with one H on each dimer atom; the site: 3; the bond: to *Si (a back bond); the atom's end groups: H; the atom's bonds to the solid: 3)", "what_changes": "the etchant", "here": "H₂O₂"}, {"series": "A molecule breaks one of a surface atom's bonds (the etchant: H₂O₂; the proton's relay: none; the surface: Si₀.₅Ge₀.₅(100)-(2×1), with one H on each dimer atom; the site: 3; the atom's end groups: H; the atom's bonds to the solid: 3; the kind of bond: one to the solid)", "what_changes": "the bond", "here": "to *Si (a back bond)"}, {"series": "A molecule breaks one of a surface atom's bonds (the etchant: H₂O₂; the proton's relay: none; the atom's end groups: H; the atom's bonds to the solid: 3; the kind of bond: one to the solid)", "what_changes": "the surface and its site, and where an atom has unlike bonds the one that breaks", "here": "Si₀.₅Ge₀.₅(100)-(2×1), with one H on each dimer atom; site 3; (*Si)₂(*SiH)GeH; bond to *Si (a back bond)"}], "method": {"slab": "The slab was cut from the bulk crystal, with 7 atomic layers and an H-capped back. The lowest 2 layers and their H are held. For this record DFT relaxed all but the 32 held atoms of the slab's 80 (Ge₂₈Si₂₈H₂₄), in a periodic cell of 11.07 by 11.07 Å at 90° (1.22 nm²) that is 25 Å high.", "dft": "Plane-wave PAW DFT, with a cutoff of 540 eV (around which the plane waves fade out), a 2×2 mesh of k-points shifted from Γ by 0.5 and 0.5 of a step, Gaussian smearing of 0.01 eV and a dipole correction. Each gas is one molecule in a box, at the same cutoff. Structures were converged on r²SCAN+rVV10's own forces, to 0.03 eV/Å unless a doubt says otherwise, by our optimiser, in which a learned potential only chooses the next point. Each energy is then a single point with a search for lower electronic states, magnetic ones included. The values in HSE06-D3(BJ), rev-vdW-DF2, RPBE and ωB97M-V are such single points on r²SCAN+rVV10's structures, and not those methods' own minima or saddles. RPBE has no dispersion term, so can put a state that dispersion binds, as it does a large adsorbed molecule, far too high.", "search": "Paths were searched with the potential PET-MAD (PET-MAD-S 1.6, learned from r²SCAN without spin), with D3(BJ) added. From 2 choices of reacting atoms it relaxed 112 poses with the bonds half made, tried to climb from 18 of them to saddles, and drove the bonds from 26 other starts, and found 1 path. One of the lowest paths was then tried in DFT. A path, or another reaction altogether, may exist. Beside those counts, a second search from 40 new starts, with another learned potential, offered DFT no further path. Paths that begin after some other reaction were refused. That was so for 1 of the first search's tries, so another reaction may come first. Products with no other broken bond were also sought from every side of the bond. In a further try DFT led the etchant to the bond along 1 open line, which PET-MAD had helped to choose. On a line, one of the etchant's atoms was held near points 0.2 Å apart while the rest relaxed roughly, and was then let go. Saddles were sought freely from the humps of any line that ended as asked. Of 1 start, none gave the step's new bonds with no other change, and none took the etchant to another atom or bond.", "zero_point_terms": "They are harmonic, from the vibrations of 14 atoms at and around the reacting bonds, with all the others held.", "warnings": "The optimiser's points go through the program's interface for dynamics, which can warn of a trajectory's energy whenever the search jumps to an unrelated structure. A real change of electronic state at a given structure shows against its single point, and is then listed as a doubt."}, "known_errors": ["Where 17 saddles from the same search were set against experiments, mostly for small molecules on silicon and metals, r²SCAN+rVV10's energy from the gas was off by 0.38 eV on average (70% of their mean size), and too low in 16. Against seven measured activation energies of eliminations from silanes, halodisilanes and germanes in the gas, r²SCAN+rVV10 with zero-point terms was off by 0.18 eV on average (8%), and missed our mark on the changes between like reactions (0.28 eV off, or about 100% of their mean size). On those molecules ωB97M-V (7%) and CCSD(T) (5%) met our marks. The highest step of one atom's removal didn't predict the measured activation energies of eight whole etches of Si and SiO₂, and missed our mark. Three of those, all by halogens or their atoms, had a stage for which no path to a stable product was found, and the other five were off by 0.8 eV on average (about 80%).", "In a random 44 steps with a whole barrier, a harder search from another seed moved that by a mean 0.04 eV (3%), and lowered no highest saddle by over 0.05 eV, but in two it found only a barrier 0.3 or 0.5 eV (5 or 48%) higher. Of eight with a partial or stray path, it lowered one by 1.05 eV (75% of those barriers' mean). Of 11 with no barrier, it gave a saddle in one. ", "Energies are electronic ones, extrapolated to no smearing, with no zero-point, thermal or entropy terms and no spin–orbit coupling. They hold for this slab and coverage, and the slab's size wasn't varied for this case."], "doubts": ["In this step both of the molecule's halves form new bonds. A step in which one atom is taken and the rest escapes as a radical wasn't searched, and may be easier.", "The alloy is one random arrangement, with each layer half Ge and every dimer Si–Ge, whereas Ge gathers at a real face."], "reacting_bonds": {"mechanism_searched": "The reacting Ge atom gains OH, and the Si atom from which it parts gains OH.", "where_the_product's_search_began": "directly", "bonds_to_form": ["Ge50–O81", "Si42–O82"], "bonds_to_break": ["O81–O82", "Ge50–Si42"]}, "outcome": "No path for this step was found, so the barrier is unknown. The search ended thus: “The etchant had already reacted where the path began.” The product is the lowest that a separate search with the potential found, relaxed by DFT.", "values": [{"quantity": "barrier", "definition": "No path was found.", "eV": null}, {"quantity": "adsorption energy", "definition": "The energy of the adsorbed complex less that of the reactants apart. It's negative where the gas binds, before it reacts. Only places near the reacting sites were searched.", "eV": {"r²SCAN+rVV10": -0.31, "HSE06-D3(BJ)": -0.27, "rev-vdW-DF2": -0.27, "RPBE": 0.13, "ωB97M-V": -0.31}, "agreement": "The slab's 4 methods with dispersion agree on the sign, and span 0.04 eV, or 13% of r²SCAN+rVV10's value. RPBE, without dispersion, has the opposite sign to r²SCAN+rVV10.", "zero_point_term_to_add_eV": {"r²SCAN+rVV10": 0.03}}, {"quantity": "reaction energy", "definition": "The energy of the surface after the step less that of the reactants apart. It's negative where the step releases energy.", "eV": {"r²SCAN+rVV10": -3.55, "HSE06-D3(BJ)": -3.35, "rev-vdW-DF2": -3.34, "RPBE": -2.69, "ωB97M-V": -3.56}, "agreement": "The slab's 4 methods with dispersion agree on the sign, and span 0.22 eV, or 6% of r²SCAN+rVV10's value. RPBE, without dispersion, has the same sign as r²SCAN+rVV10.", "zero_point_term_to_add_eV": {"r²SCAN+rVV10": 0.05}}], "states": {"about": "All of these are r²SCAN+rVV10's, unless a key names another method. An atom's number is its place in the cell, and a bonded neighbour is any atom within about 1.3 times the sum of the covalent radii, which at a saddle can be a mere contact. Energies count from the surface before the step, with any arriving gas far away. Stiff vibrations are the harmonic ones above 1300 cm⁻¹, of the atoms around the reacting bonds alone. Bader's charges are left out where their basins were doubtful, and on a slab with covalent bonds between like atoms, where their signs can mislead. Löwdin's are on another scale, and are too positive by the electrons that their orbitals miss, as their mean shows. A slab's gap and edges are those of the whole thin slab at its k-points, surface states and underside included, so they aren't the material's own. Those points omit Γ, so they can overstate even the slab's gap, and serve only to compare states. Where a molecule has no bound empty level, its LUMO is a state of its box. The dipole is the whole cell's, and is positive where its positive end is on top.", "in_order": [{"state": "the surface before the step", "is": "a minimum", "lengths_Å": {"Ge50–Si42": 2.41}, "stiff_vibrations_per_cm": [2062, 2159, 2162], "bonded_neighbours_Å": {"Si42": "Si37 2.36, Si49 2.36, Si34 2.39, Ge50 2.41", "Ge50": "H74 1.54, Si47 2.40, Si42 2.41, Si53 2.44"}, "loewdin_charges_e": {"Si42": 0.04, "Ge50": 0.02, "mean of all atoms": 0.03}, "gap_eV": {"r²SCAN+rVV10": 1.68, "HSE06-D3(BJ)": 2.07}, "band_edges_from_the_vacuum_eV": {"r²SCAN+rVV10": {"highest_filled": -5.06, "lowest_empty": -3.38}, "HSE06-D3(BJ)": {"highest_filled": -5.27, "lowest_empty": -3.2}}, "dipole_e_Å": 0.01}, {"state": "the arriving gas", "is": "a molecule of H₂O₂", "lengths_Å": {"O81–O82": 1.45}, "stiff_vibrations_per_cm": [1335, 1441, 3755, 3759], "bonded_neighbours_Å": {"O81": "H83 0.97, O82 1.45", "O82": "H84 0.97, O81 1.45"}, "loewdin_charges_e": {"O81": -0.36, "O82": -0.36, "mean of all atoms": 0.04}, "homo_lumo_gap_eV": {"r²SCAN+rVV10": 5.96, "HSE06-D3(BJ)": 7.36}}, {"state": "the adsorbed complex", "is": "a minimum off the path, the lowest that was found with the gas whole, which may lie at another site", "energy_eV": -0.31, "lengths_Å": {"O81–O82": 1.45, "H84–H75": 1.82, "H83–Ge50": 2.89}, "stiff_vibrations_per_cm": [1354, 1427, 2004, 2158, 2164, 3636, 3671], "bonded_neighbours_Å": {"Ge50": "H74 1.55, Si47 2.40, Si42 2.41, Si53 2.44", "H75": "Si51 1.50", "O81": "H83 0.97, O82 1.45", "O82": "H84 0.97, O81 1.45", "H83": "O81 0.97", "H84": "O82 0.97"}, "loewdin_charges_e": {"Ge50": 0.01, "H75": -0.09, "O81": -0.35, "O82": -0.34, "H83": 0.42, "H84": 0.42, "mean of all atoms": 0.03}, "gap_eV": {"r²SCAN+rVV10": 1.67, "HSE06-D3(BJ)": 2.07}, "dipole_e_Å": -0.05}, {"state": "the surface after the step", "is": "a minimum", "energy_eV": -3.55, "lengths_Å": {"Ge50–O81": 1.84, "Si42–O82": 1.65, "O81–O82": 2.53, "Ge50–Si42": 3.92}, "stiff_vibrations_per_cm": [2018, 2152, 2158, 3153, 3830], "bonded_neighbours_Å": {"Si42": "O82 1.65, Si34 2.34, Si49 2.36, Si37 2.40", "Ge50": "H74 1.55, O81 1.84, Si53 2.40, Si47 2.47", "O81": "H83 0.96, Ge50 1.84", "O82": "H84 0.99, Si42 1.65"}, "loewdin_charges_e": {"Si42": 0.6, "Ge50": 0.5, "O81": -0.71, "O82": -0.76, "mean of all atoms": 0.03}, "gap_eV": {"r²SCAN+rVV10": 1.71, "HSE06-D3(BJ)": 2.13}, "band_edges_from_the_vacuum_eV": {"r²SCAN+rVV10": {"highest_filled": -4.85, "lowest_empty": -3.13}, "HSE06-D3(BJ)": {"highest_filled": -5.06, "lowest_empty": -2.93}}, "dipole_e_Å": 0.17}]}, "structures": {"about": "Positions in Å of the reacting groups and the atoms that hold them, with the vacuum along +z. The minima and saddles are r²SCAN+rVV10's. The slab is periodic in its plane, so two bonded atoms may be printed a cell apart.", "the surface before the step": "Si34 5.54 8.31 12.64; Si37 8.28 5.54 12.36; Si42 6.99 6.84 13.84; Si47 9.78 9.61 13.91; Si49 6.06 5.08 15.11; Ge50 8.80 7.78 15.12; Si53 10.52 6.05 15.13; H74 8.37 8.15 16.55", "the surface after the step": "Si34 5.41 8.28 12.49; Si37 8.28 5.66 12.45; Si42 6.75 6.91 13.82; Si47 9.89 9.56 14.08; Si49 6.02 5.07 15.11; Ge50 9.90 7.92 15.93; Si53 10.87 5.84 15.22; H74 10.88 8.48 16.99; O81 8.41 7.66 16.98; O82 7.24 8.15 14.79; H83 8.42 8.24 17.74; H84 7.45 7.97 15.74"}, "run_times": ["search for the step's paths with the learned potential PET-MAD and D3(BJ), 2 runs (84 atoms): 1,269 to 5,881 s each on 16 vCPUs (AMD EPYC, Intel Xeon).", "starts for a second search with the learned potential PET-MAD and D3(BJ), 2 runs (84 atoms): 208 to 240 s each on 8 vCPUs (AMD EPYC).", "searches for saddles and their ends with a learned potential, and not DFT, 2 runs (84 atoms): 129 to 173 s each on one shared H100.", "r²SCAN+rVV10 relaxation, with the learned potential PET-MAD choosing the steps, 13 runs (80 to 84 atoms): 53 to 574 s each on 16 vCPUs (AMD EPYC, Intel Xeon).", "r²SCAN+rVV10 single point, with a search for lower electronic states, 16 runs (80 to 84 atoms): 67 to 234 s each on 16 vCPUs (AMD EPYC, Intel Xeon).", "r²SCAN+rVV10 relaxation of a molecule in the DFT code, with the learned potential PET-MAD choosing the steps (4 atoms): 34 s on 8 vCPUs (Intel Xeon).", "r²SCAN+rVV10 single point of a molecule in the DFT code, with a search for lower electronic states (4 atoms): 22 s on 8 vCPUs (AMD EPYC).", "r²SCAN+rVV10 search for saddles and their ends in the DFT code, with the learned potential PET-MAD choosing the steps, 2 runs (84 atoms): 1,345 to 5,680 s each on 16 vCPUs (AMD EPYC).", "search for the lowest product with the learned potential PET-MAD and D3(BJ) (84 atoms): 327 s on 16 vCPUs (AMD EPYC).", "rev-vdW-DF2 single point of a molecule in the DFT code, with a search for lower electronic states (4 atoms): 14 s on 8 vCPUs (AMD EPYC).", "RPBE single point of a molecule in the DFT code, with a search for lower electronic states (4 atoms): 11 s on 8 vCPUs (AMD EPYC).", "HSE06-D3(BJ) single point of a molecule in the DFT code, with a search for lower electronic states (4 atoms): 21 s on 8 vCPUs (AMD EPYC).", "ωB97M-V single point of a molecule in the DFT code, with a search for lower electronic states (4 atoms): 61 s on 8 vCPUs (AMD EPYC).", "rev-vdW-DF2 single point, with a search for lower electronic states, 3 runs (80 to 84 atoms): 72 to 121 s each on 16 vCPUs (AMD EPYC, AMD EPYC 9755, Intel Xeon).", "RPBE single point, with a search for lower electronic states, 3 runs (80 to 84 atoms): 66 to 140 s each on 16 vCPUs (AMD EPYC, AMD EPYC 9755, Intel Xeon).", "HSE06-D3(BJ) single point, with a search for lower electronic states (80 atoms): 17 s on one H200.", "ωB97M-V single point, with a search for lower electronic states (80 atoms): 38 s on one H200.", "HSE06-D3(BJ) single point, with a search for lower electronic states, 2 runs (84 atoms): 418 to 1,003 s each on 16 vCPUs (AMD EPYC, AMD EPYC 9755).", "ωB97M-V single point, with a search for lower electronic states, 2 runs (84 atoms): 1,783 to 3,281 s each on 16 vCPUs (AMD EPYC 9R45, Intel Xeon).", "r²SCAN+rVV10 force constants by finite differences in the DFT code, 7 runs (80 to 84 atoms): 696 to 3,637 s each on 16 vCPUs (AMD EPYC, AMD EPYC 9755, Intel Xeon).", "r²SCAN+rVV10 force constants by finite differences in the DFT code (4 atoms): 80 s on 8 vCPUs (AMD EPYC).", "rev-vdW-DF2 single points on 3 structures in the DFT code, with a search for lower electronic states (84 atoms): 236 s on 16 vCPUs (Intel Xeon).", "RPBE single points on 3 structures in the DFT code, with a search for lower electronic states (84 atoms): 141 s on 16 vCPUs (AMD EPYC).", "HSE06-D3(BJ) single points on 3 structures in the DFT code, with a search for lower electronic states (84 atoms): 2,007 s on 16 vCPUs (AMD EPYC).", "single points of a molecule or a capped cluster in HSE06-D3(BJ), ωB97M-V, r²SCAN+rVV10, in a triple-zeta basis, in the DFT code, 5 runs (4 to 32 atoms): 7 to 202 s each on 8 vCPUs (AMD EPYC, Intel Xeon).", "search for open lines to the bond with the learned potential PET-MAD and D3(BJ) (84 atoms): 635 s on 16 vCPUs (AMD EPYC).", "r²SCAN+rVV10 search for a direct attack in the DFT code, with the learned potential PET-MAD choosing the steps (84 atoms): 736 s on 16 vCPUs (Intel Xeon).", "search for an intact product with the learned potential PET-MAD and D3(BJ) (84 atoms): 313 s on 16 vCPUs (Intel Xeon)."]}